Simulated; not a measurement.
{"series": "A molecule breaks one of a surface atom's bonds (the etchant: HF; the proton's relay: H₂O; the surface: amorphous Si₃N₄ with 4.3 NH₂ and 4.3 NH per nm²; the site: 2; the bond: to *N (a back bond); the atom's bonds to the solid: 3)", "what_changes": "the atom's end groups", "about": "These values are gathered from the members' own records, and the series may have further members that aren't given here. A pair of members is compared in the methods that have both. The methods disagree on it if two put it in opposite orders, each by more than any stated margin, and it's otherwise too close to tell if one is within that margin. Signs are counted likewise. A percentage is null where the mean size is within the margin. Agreement between methods doesn't show that they're right.", "quantities": [{"quantity": "the barrier from the lowest earlier minimum on the surface to the saddle, in eV"}, {"quantity": "the largest rise on the whole way from the reactants to the products, any desorption included, in eV"}, {"quantity": "the saddle's energy from the gas, in eV"}, {"quantity": "the adsorption energy, in eV", "methods_and_checks": ["Plane-wave PAW DFT on slabs in VASP 6.6.1, with no zero-point terms. A learned potential proposed the structures, r²SCAN+rVV10 converged them, and any other method is a single point on those. Where 17 saddles from the same search were set against experiments, mostly for small molecules on silicon and metals, r²SCAN+rVV10's energy from the gas was off by 0.38 eV on average (70% of their mean size), and too low in 16. Against seven measured activation energies of eliminations from silanes, halodisilanes and germanes in the gas, r²SCAN+rVV10 with zero-point terms was off by 0.18 eV on average (8%), and missed our mark on the changes between like reactions (0.28 eV off, or about 100% of their mean size). On those molecules ωB97M-V (7%) and CCSD(T) (5%) met our marks. The highest step of one atom's removal didn't predict the measured activation energies of eight whole etches of Si and SiO₂, and missed our mark. Three of those, all by halogens or their atoms, had a stage for which no path to a stable product was found, and the other five were off by 0.8 eV on average (about 80%). These checks, and any counts of repeated searches, are from calculations in our DFT code, another code. The quickest 26 of 28 steps that were searched afresh in both codes had the same sort of outcome, though in one a search found only a part of the path. Their r²SCAN+rVV10 barriers and other energies differed by a mean 0.018 eV (under 2%), and by at most 0.05 eV but for two reaction energies (0.13 and 0.28 eV), whose searches probably found different products. The other 2 weren't compared. RPBE has no dispersion term, so can put a state that dispersion binds, as it does a large adsorbed molecule, far too high. The methods' agreement is therefore also counted without it."], "agreement": {"margin": 0.03, "all methods but RPBE": {"on_each_pair's_order": {"agree": 1, "disagree": 0}}, "all methods": {"on_each_pair's_order": {"agree": 1, "disagree": 0}}, "HSE06-D3(BJ) against r²SCAN+rVV10": {"on_each_pair's_order": {"agree": 1, "disagree": 0}, "mean_difference": 0.055, "mean_absolute_difference_as_percent_of_the_mean_size": 3.2}, "rev-vdW-DF2 against r²SCAN+rVV10": {"on_each_pair's_order": {"agree": 1, "disagree": 0}, "mean_difference": 0.065, "mean_absolute_difference_as_percent_of_the_mean_size": 3.8}, "RPBE against r²SCAN+rVV10": {"on_each_pair's_order": {"agree": 1, "disagree": 0}, "mean_difference": 0.725, "mean_absolute_difference_as_percent_of_the_mean_size": 42.6}}}, {"quantity": "the reaction energy, in eV", "methods_and_checks": ["Plane-wave PAW DFT on slabs in VASP 6.6.1, with no zero-point terms. A learned potential proposed the structures, r²SCAN+rVV10 converged them, and any other method is a single point on those. Where 17 saddles from the same search were set against experiments, mostly for small molecules on silicon and metals, r²SCAN+rVV10's energy from the gas was off by 0.38 eV on average (70% of their mean size), and too low in 16. Against seven measured activation energies of eliminations from silanes, halodisilanes and germanes in the gas, r²SCAN+rVV10 with zero-point terms was off by 0.18 eV on average (8%), and missed our mark on the changes between like reactions (0.28 eV off, or about 100% of their mean size). On those molecules ωB97M-V (7%) and CCSD(T) (5%) met our marks. The highest step of one atom's removal didn't predict the measured activation energies of eight whole etches of Si and SiO₂, and missed our mark. Three of those, all by halogens or their atoms, had a stage for which no path to a stable product was found, and the other five were off by 0.8 eV on average (about 80%). These checks, and any counts of repeated searches, are from calculations in our DFT code, another code. The quickest 26 of 28 steps that were searched afresh in both codes had the same sort of outcome, though in one a search found only a part of the path. Their r²SCAN+rVV10 barriers and other energies differed by a mean 0.018 eV (under 2%), and by at most 0.05 eV but for two reaction energies (0.13 and 0.28 eV), whose searches probably found different products. The other 2 weren't compared. RPBE has no dispersion term, so can put a state that dispersion binds, as it does a large adsorbed molecule, far too high. The methods' agreement is therefore also counted without it."], "agreement": {"margin": 0.03, "all methods but RPBE": {"on_each_pair's_order": {"agree": 0, "disagree": 0, "too_close_to_tell": 1}}, "all methods": {"on_each_pair's_order": {"agree": 0, "disagree": 0, "too_close_to_tell": 1}}, "HSE06-D3(BJ) against r²SCAN+rVV10": {"on_each_pair's_order": {"agree": 0, "disagree": 0, "too_close_to_tell": 1}, "mean_difference": 0.145, "mean_absolute_difference_as_percent_of_the_mean_size": 6.4}, "rev-vdW-DF2 against r²SCAN+rVV10": {"on_each_pair's_order": {"agree": 0, "disagree": 0, "too_close_to_tell": 1}, "mean_difference": 0.36, "mean_absolute_difference_as_percent_of_the_mean_size": 15.9}, "RPBE against r²SCAN+rVV10": {"on_each_pair's_order": {"agree": 0, "disagree": 0, "too_close_to_tell": 1}, "mean_difference": 0.535, "mean_absolute_difference_as_percent_of_the_mean_size": 23.6}}}]}